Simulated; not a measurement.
{"formula": "Gd2TiO5", "space_group": "Pnma", "property": "pair of antisites", "of": {"defect": "Gd and Ti on each other's sites", "charge": 0}, "method": {"name": "r²SCAN supercell, relaxed in a fixed cell", "program": "dft", "known_error": "It wasn't checked against measurement; in seven tests a larger cell changed it by up to 0.34 eV, and may change it by more where the two atoms aren't neighbours or leave their sites."}, "notes": ["Two nearby atoms of unlike elements, from among Gd and Ti, were exchanged in an antiferromagnetic supercell of 96 atoms that repeats every 10.5 Å, and all atoms were relaxed in the fixed cell.", "Only the neutral defect was calculated, though in a crystal with a gap a charged one may cost less.", "An element's sites are numbered in the order in which the structure lists them.", "The remaining notes are on the crystal's structure and ground state.", "In a wide-gap oxide of Ti, V, Nb, Ta, Mo or W, the gap in r²SCAN is typically 0 to 15% below the measured edge of absorption, by our tests.", "r²SCAN can choose the wrong magnetic order, or give one to a crystal that really has none."], "caution": "The crystal's structure or ground state is in some doubt; see the notes after the results.", "structure": {"cell": {"a": 10.486, "b": 3.744, "c": 11.336}, "sites": [["Gd", "4c", 0.1117, 0.25, 0.2222], ["Gd", "4c", 0.1368, 0.25, 0.5562], ["Ti", "4c", 0.177, 0.25, 0.8792], ["O", "4c", 0.0122, 0.25, 0.8447], ["O", "4c", 0.224, 0.25, 0.0405], ["O", "4c", 0.2601, 0.25, 0.73], ["O", "4c", 0.2651, 0.25, 0.3819], ["O", "4c", 0.4932, 0.25, 0.1046]], "relaxed_in": "r²SCAN", "starting_structure": "a calculated one from the Materials Project"}, "values": {"energy_to_exchange_two_nearby_atoms_eV": 2.97}, "ground_state": {"method": "r²SCAN", "program": "dft", "energy_above_hull_meV_per_atom": 0, "magnetic_order": "antiferromagnetic", "kind_of_order_is_decided_in_this_method": false}, "notes_on_the_results": {"notes": ["The cheapest pair is Gd1–Ti (3.74 Å), whose exchange takes 2.97 eV.", "The mean distance to the atoms that were nearest to each site goes from 2.36 to 2.18 Å with Ti on Gd1's site (7 O, which end at 1.88 to 3.01 Å) and from 1.90 to 2.19 Å with Gd on Ti's site (5 O). The distances that shorten by 0.4 Å or more, to under 3.6 Å, are 2 O–Ti from 2.36 to 1.89 Å, 1 O–O from 3.30 to 2.66 Å, 1 O–O from 3.37 to 2.90 Å and 1 O–O from 3.70 to 3.03 Å. One O atom moves by 0.7 Å.", "The exchanged atoms' moments: Gd +6.8 μB, against +6.9 on its own site. Each is counted in a sphere whose size follows the atom's shortest bond, so part of a change can come from that. The crystal's gap in r²SCAN is 3.76 eV, and the swap leaves 2.0 empty states in it, about 3.4 eV above the valence band.", "A learned potential (PET-OMat) gave DFT its first guesses, and found no other low minimum by pushing the atoms around this pair, leaving aside any in which it goes back. Also relaxed: Gd2–Ti (3.37 Å) from its first guess, 0.39 eV higher; Gd2–Ti (3.37 Å) from a pushed guess, 0.43 eV higher; Gd2–Ti (3.68 Å) from its first guess, 0.44 eV higher; Gd2–Ti (3.68 Å) from a pushed guess, 0.50 eV higher; Gd1–Ti (3.40 Å), 0.54 eV higher.", "The remaining notes are on the crystal's structure and ground state.", "Learned potentials relaxed some other structures of this formula and put them higher, and DFT didn't calculate them, so one may still be lower.", "The magnetic order is undecided, since the lowest states are too close to rank with confidence.", "The gap depends on the order: in r²SCAN and on the same k-points, another state, with a net moment of 3.5 μB per formula unit, has a gap that is 0.05 eV narrower."]}, "run_times": {"this_property": ["The learned potential PET-OMat, relaxations of a supercell with an antisite pair (96 atoms, 4 defect positions): 1.9 min on 16 vCPUs (AMD EPYC).", "r²SCAN relaxation in a fixed cell, 7 runs (96 atoms, 4 k-points, spin-polarised): from 86 s (5 steps) to 1.9 min (7 steps) on 16 vCPUs (AMD EPYC), summing to 11 min.", "r²SCAN single point, 20 runs (spin-polarised): from 31 s (96 atoms, 4 k-points) to 4.7 min (96 atoms, 3×3×3 k-mesh) on 16 vCPUs, summing to 19 min.", "r²SCAN single point (32 atoms, 12 k-points, spin-polarised): 58 s on 4 vCPUs (Intel Xeon 6975P-C).", "Together these used 8.6 vCPU-hours.", "Its runs, timed or not, include those on the perfect crystal."]}}